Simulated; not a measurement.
{"formula": "Rb2PuHCl6", "space_group": "P-1", "property": "magnetic ground state among collinear orders", "method": {"name": "r²SCAN+U (U = 1 eV on Pu)", "program": "dft", "known_error": "Our tests don't give its error for the magnetic order of a compound of Np or Pu, and it can choose the wrong order, or give one to a crystal that really has none."}, "notes": ["The moments are spins alone, and a site's is that within a sphere whose radius is about 0.4 of its atom's shortest bond.", "The values with spin–orbit coupling rest on a further run, with no atom moved and the spins started along c. All the others leave it out. A small change in an actinide's spin doesn't show that the coupling matters little.", "The moments on plutonium are the spins alone, without the orbital moment, which opposes the spin and is usually as large or larger. The real moments on plutonium, and their order, may be quite different, or they may vanish. With five 5f electrons plutonium's real moment is about 1 μB at most, and with six it is zero, so a larger spin here doesn't mean a larger real moment.", "With spin–orbit coupling a gap in r²SCAN+U is usually too narrow, so it needn't be nearer the real one than the gap without."], "caution": "Some of these results are doubtful; see the notes after them.", "values": {"magnetic_order": "ferromagnetic", "kind_of_order_is_decided_in_this_method": false, "net_moment_μB_per_formula_unit": 5.0, "magnetisation_T": 0.19, "site_moments_μB": {"Pu": 4.71}, "with_spin_orbit": {"sizes_of_spin_moments_μB": {"Pu": 4.55}, "net_spin_moment_μB_per_formula_unit": 4.85}, "without_it_on_the_same_k_points": {"sizes_of_spin_moments_μB": {"Pu": 4.71}, "net_spin_moment_μB_per_formula_unit": 5.0}, "list_of_orders": [{"order": "spins opposed in none of the Pu–Pu pairs at 6.23 Å and half at 7.84 Å", "energy_meV_per_magnetic_atom": -0.2}, {"order": "spins opposed in all of the Pu–Pu pairs at 6.23 Å and all at 7.84 Å", "energy_meV_per_magnetic_atom": -0.2}, {"order": "spins opposed in all of the Pu–Pu pairs at 6.23 Å and half at 7.84 Å", "energy_meV_per_magnetic_atom": -0.2}, {"order": "spins opposed in none of the Pu–Pu pairs at 6.23 Å and all at 7.84 Å", "energy_meV_per_magnetic_atom": -0.1}, {"order": "parallel spins", "energy_meV_per_magnetic_atom": 0}]}, "structure": {"cell": {"a": 6.23, "b": 7.872, "c": 7.832, "alpha": 114.28, "beta": 100.47, "gamma": 109.11}, "sites": [["Rb", "2i", 0.4455, 0.2823, 0.6871], ["Pu", "1a", 0, 0, 0], ["H", "1g", 0, 0.5, 0.5], ["Cl", "2i", 0.1164, 0.3762, 0.3707], ["Cl", "2i", 0.1033, 0.8541, 0.248], ["Cl", "2i", 0.4686, 0.2361, 0.0821]], "relaxed_in": "r²SCAN+U (U = 1 eV on Pu)", "starting_structure": "a calculated one from the Alexandria database"}, "ground_state": {"method": "r²SCAN+U", "program": "dft", "energy_above_hull_meV_per_atom": 81}, "notes_on_the_results": {"notes": ["By their coarse meshes of k-points, the list's energies can be several meV off.", "The lowest orders that were compared lie within 1 meV per magnetic atom of each other, so in this method the crystal would order only below about 10 K, if at all, unless other pairs of spins couple more strongly.", "The magnetic order is undecided, since the lowest states are too close to rank with confidence. One of them has opposed spins and no net moment, and the values are for another.", "This is the lowest state found from eight collinear starts. The list's distances and energies, per Pu, are from rougher runs with fewer k-points, on the structure relaxed from parallel spins. With the full k-points, and relaxed only where that promised a gain, the best other state lies within 0.1 meV per Pu of it. The list leaves out further states, from 0.0 up.", "The electrons with a U may settle in several states, and this is the lowest that a search found in this cell."]}}